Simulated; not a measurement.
{"material": "PtSn on GaSb(001)", "family": "metallic compounds on III–V and II–VI semiconductors", "design": {"semiconductor": "GaSb", "face": "(001)", "contact": "PtSn"}, "name": "PtSn on GaSb(001)", "semiconductor": "GaSb", "semiconductor_face": "(001)", "contact": "PtSn", "contact_structure": "relaxed from COD 1539840", "contact_space_group": "P6_3/mmc", "spin": "none, so any magnetic order is left out", "terminating_element": null, "segregated_element": null, "method": "Periodic cells of alternating semiconductor and contact, each with two interfaces and its own orientation of the contact, which takes the strain. The learned potential PET-MAD chose each cell's endings and arrangement. Our DFT code then relaxed all but the semiconductor's middle in r²SCAN (PAW, 480 eV). A barrier joins r²SCAN's Fermi level to the bulk's HSE06 band edges through the electrostatic potential in that middle, with spin–orbit coupling in the valence edge. It and the interface energy are means of the cell's two interfaces. The interface energy is against the bulk semiconductor and the strained contact, whose strain energy is the learned potential's, at the chemical potentials given, which are in the middle of any range that is left free, and against the pure element for any added atoms. That with no reservoir has each cell at the potentials that favour it least, of those that the two crystals allow. A relaxation has settled once its forces are under 0.12 eV/Å and the next step promises under 0.03 eV, or once they are under 0.35 eV/Å and two steps have gained under 0.03 eV.", "check_against_measurements": {"summary": "This method failed its comparison with measurements on such contacts. Against 47 published barriers of cleanly laid contacts on III–V crystals, nearly all pure metals and two on an antimony-covered face, it was 0.30 eV off (root mean square), and 0.19 eV too low on average. The difference between two contacts on one crystal was 0.22 eV off, which is worse than the 0.17 eV of predicting none, though the difference between two semiconductors under one metal did beat that. These compounds, the ordered alloys and interface energies are unchecked. So these values are this method's, and aren't known to be a real contact's.", "properties": {}}, "notes": ["every interface is clean and at 0 K; the search lets the outer 3 to 4 Å of each crystal mix, which for a reactive metal can take up most or all of the contact, as that may be only 11 Å thick", "the search is short and can miss the lowest arrangement, and the barriers have no image lowering or band bending", "the k-mesh is shifted to leave out the zone's centre, so states at a band's very edge aren't sampled; a negative barrier means that the Fermi level lies in the band, and its size is rough", "VASP supplied the band edges' small steps from the k-mesh to the true extrema, and the spin–orbit shift"], "caution": "Some of these results are doubtful; see the notes after them.", "electron_barrier_eV": 0.4, "hole_barrier_eV": 0.14, "hse06_band_gap_eV": 0.54, "interface_energy_J_per_m2": 0.58, "interface_energy_with_no_reservoir_J_per_m2": 0.84, "values_are": "means over the cells", "cells_without_a_result": 0, "barrier_standard_error_eV": 0.1, "barrier_standard_error_is": "from the 0.14 eV by which such a contact's cells usually scatter", "chemical_potentials_against_the_elements_eV": {"Ga": -0.23, "Sb": -0.23, "Pt": -0.67, "Sn": -0.67}, "cells": [{"contact_face": "(10-11)", "contact_strains_percent": [4.8, -0.6], "area_angstrom2": 112.8, "formula": "Ga57Pt36Sb54Sn32", "electron_barrier_eV": 0.32, "hole_barrier_eV": 0.22, "interface_energy_J_per_m2": 0.58, "rough_electron_barriers_at_the_semiconductors_upper_and_lower_faces_from_the_field_in_its_middle_eV": [0.37, 0.27], "k_mesh": [4, 2, 1], "largest_force_eV_per_angstrom": 0.041, "relaxation_settled": true, "thickest_mixed_layer_angstrom": 0.0, "contact_atoms": 68, "contact_atoms_over_3.6_angstrom_from_the_semiconductors": 42, "structure_from_the_learned_potential": {"lattice_angstrom": [[8.672, 0.0, 0.0], [0.0, 13.008, 0.0], [0.146, 1.106, 40.582]], "species": ["Pt", "Pt", "Pt", "Pt", "Sn", "Sn", "Sn", "Sn", "Pt", "Pt", "Sn", "Sn", "Pt", "Pt", "Sn", "Sn", "Pt", "Pt", "Pt", "Pt", "Ga", "Ga", "Sb", "Sb", "Sb", "Sb", "Sb", "Sb", "Ga", "Ga", "Ga", "Ga", "Ga", "Ga", "Sb", "Sb", "Sb", "Sb", "Sb", "Sb", "Ga", "Ga", "Ga", "Ga", "Ga", "Ga", "Sb", "Sb", "Sb", "Sb", "Sb", "Sb", "Ga", "Ga", "Ga", "Ga", "Ga", "Ga", "Sb", "Sb", "Sb", "Sb", "Sb", "Sb", "Ga", "Ga", "Ga", "Ga", "Ga", "Ga", "Sb", "Sb", "Sb", "Sb", "Sb", "Sb", "Ga", "Ga", "Ga", "Ga", "Ga", "Ga", "Sb", "Sb", "Sb", "Sb", "Sb", "Sb", "Ga", "Ga", "Ga", "Ga", "Ga", "Ga", "Sb", "Sb", "Sb", "Sb", "Sb", "Sb", "Ga", "Ga", "Ga", "Ga", "Ga", "Ga", "Sb", "Sb", "Sb", "Sb", "Sb", "Sb", "Ga", "Ga", "Ga", "Ga", "Ga", "Ga", "Sb", "Sb", "Sb", "Sb", "Sb", "Sb", "Ga", "Ga", "Ga", "Ga", "Ga", "Ga", "Ga", "Pt", "Pt", "Pt", "Pt", "Sn", "Sn", "Pt", "Sn", "Pt", "Sn", "Sn", "Pt", "Pt", "Sn", "Sn", "Sn", "Pt", "Pt", "Pt", "Pt", "Sn", "Sn", "Sn", "Sn", "Pt", "Pt", "Pt", "Pt", "Sn", "Sn", "Sn", "Sn", "Pt", "Pt", "Pt", "Pt", "Sn", "Sn", "Sn", "Sn", "Pt", "Pt", "Pt", "Pt", "Sn", "Sn", "Sn", "Sn"], "cartesian_positions_angstrom": [[6.507, 2.302, -17.595], [2.171, 2.295, -17.599], [8.668, 8.86, -17.486], [4.337, 8.858, -17.487], [6.507, 4.779, -16.183], [2.171, 4.777, -16.183], [-0.002, 11.264, -16.123], [4.336, 11.263, -16.123], [6.5, 13.004, -16.101], [2.164, 13.003, -16.098], [0.002, 1.777, -16.032], [4.337, 1.776, -16.032], [-0.002, 6.61, -15.883], [4.336, 6.61, -15.881], [2.168, 8.413, -15.823], [6.504, 8.417, -15.826], [8.675, 4.106, -14.658], [4.339, 4.106, -14.658], [6.503, 10.753, -14.306], [2.166, 10.751, -14.308], [2.154, 0.242, -13.658], [6.49, 0.244, -13.661], [8.672, 6.437, -13.215], [4.336, 6.436, -13.214], [4.336, 9.667, -13.048], [8.672, 9.668, -13.048], [8.668, 2.171, -12.891], [4.333, 2.171, -12.891], [2.169, 10.878, -11.698], [6.504, 10.88, -11.698], [2.167, 6.522, -11.634], [6.504, 6.522, -11.633], [6.498, 2.231, -11.294], [2.162, 2.23, -11.295], [2.171, 8.7, -10.071], [6.507, 8.7, -10.072], [6.503, 12.952, -9.976], [2.167, 12.952, -9.976], [2.17, 4.462, -9.924], [6.506, 4.463, -9.923], [4.338, 8.669, -8.511], [0.002, 8.669, -8.511], [-0.0, 12.959, -8.417], [4.336, 12.959, -8.417], [0.002, 4.381, -8.398], [4.337, 4.381, -8.398], [4.336, 2.165, -6.923], [4.336, 6.544, -6.896], [4.336, 10.799, -6.904], [0.0, 2.164, -6.923], [0.001, 6.544, -6.896], [0.0, 10.799, -6.904], [6.504, 10.84, -5.366], [6.504, 2.168, -5.366], [6.504, 6.504, -5.366], [2.168, 10.84, -5.366], [2.168, 2.168, -5.366], [2.168, 6.504, -5.366], [6.504, 13.008, -3.833], [6.504, 4.336, -3.833], [6.504, 8.672, -3.833], [2.168, 13.008, -3.833], [2.168, 4.336, -3.833], [2.168, 8.672, -3.833], [0.0, 8.672, -2.3], [0.0, 0.0, -2.3], [0.0, 4.336, -2.3], [4.336, 8.672, -2.3], [4.336, 0.0, -2.3], [4.336, 4.336, -2.3], [0.0, 10.84, -0.766], [0.0, 2.168, -0.766], [0.0, 6.504, -0.766], [4.336, 10.84, -0.766], [4.336, 2.168, -0.766], [4.336, 6.504, -0.766], [2.168, 6.504, 0.766], [2.168, 10.84, 0.766], [2.168, 2.168, 0.766], [6.504, 6.504, 0.766], [6.504, 10.84, 0.766], [6.504, 2.168, 0.766], [2.168, 8.672, 2.3], [2.168, 13.008, 2.3], [2.168, 4.336, 2.3], [6.504, 8.672, 2.3], [6.504, 13.008, 2.3], [6.504, 4.336, 2.3], [4.336, 4.336, 3.833], [4.336, 8.672, 3.833], [4.336, 0.0, 3.833], [0.0, 4.336, 3.833], [0.0, 8.672, 3.833], [0.0, 0.0, 3.833], [4.336, 6.504, 5.366], [4.336, 10.84, 5.366], [4.336, 2.168, 5.366], [0.0, 6.504, 5.366], [0.0, 10.84, 5.366], [0.0, 2.168, 5.366], [6.506, 2.16, 6.867], [6.505, 6.474, 6.88], [6.504, 10.85, 6.88], [2.165, 2.105, 6.929], [2.166, 6.554, 6.941], [2.168, 10.858, 6.924], [6.499, 8.665, 8.367], [6.532, 0.014, 8.403], [6.506, 4.3, 8.404], [2.147, 4.315, 8.395], [2.153, 8.751, 8.537], [2.179, 12.96, 8.564], [4.319, 4.238, 9.891], [8.67, 4.26, 9.942], [4.407, 8.787, 9.987], [8.576, 8.79, 10.009], [4.437, 0.045, 10.035], [8.611, 12.99, 10.073], [4.225, 6.481, 11.319], [8.535, 6.502, 11.369], [5.048, 10.906, 11.604], [4.404, 2.193, 11.58], [0.047, 2.162, 11.58], [8.061, 10.878, 11.662], [2.072, 6.132, 12.812], [6.386, 6.183, 12.861], [2.238, 1.933, 13.125], [6.576, 2.434, 13.146], [2.333, 12.259, 13.37], [5.226, 8.431, 13.516], [1.294, 8.5, 13.53], [0.418, 10.758, 14.087], [4.275, 10.706, 14.111], [2.258, 4.278, 14.415], [6.573, 4.456, 14.6], [0.095, 0.112, 15.5], [4.489, 0.09, 15.504], [6.608, 1.871, 15.601], [2.339, 6.688, 15.685], [2.274, 1.836, 15.657], [6.675, 6.867, 15.716], [6.706, 10.302, 15.782], [0.135, 8.529, 15.823], [4.427, 8.536, 15.869], [0.124, 3.649, 15.931], [4.406, 3.635, 15.946], [2.322, 10.261, 16.016], [4.52, 6.176, 17.262], [0.179, 6.186, 17.264], [6.64, 12.64, 17.21], [2.304, 12.678, 17.287], [0.155, 8.606, 18.581], [4.488, 8.598, 18.606], [2.312, 2.137, 18.432], [6.649, 2.104, 18.417], [2.315, 10.356, 18.732], [6.658, 10.327, 18.659], [4.485, 3.845, 18.665], [0.149, 3.847, 18.658], [0.125, 12.088, 18.866], [4.5, 12.081, 18.868], [2.329, 5.61, 18.908], [6.666, 5.601, 18.905], [4.477, 1.527, 20.104], [0.143, 1.531, 20.106], [6.658, 8.068, 20.228], [2.316, 8.064, 20.232], [2.315, 10.518, 21.46], [6.652, 10.517, 21.425], [4.488, 4.014, 21.376], [0.149, 4.016, 21.373], [4.49, 12.242, 21.613], [0.141, 12.243, 21.611], [6.654, 5.756, 21.643], [2.319, 5.752, 21.646], [2.314, 0.953, 21.732], [6.65, 0.964, 21.728], [4.488, 7.466, 21.941], [0.151, 7.467, 21.94]]}, "structure_relaxed_in_r2scan": {"lattice_angstrom": [[8.672, 0.0, 0.0], [0.0, 13.008, 0.0], [0.153, 1.108, 40.572]], "species": ["Pt", "Pt", "Pt", "Pt", "Sn", "Sn", "Sn", "Sn", "Pt", "Pt", "Sn", "Sn", "Pt", "Pt", "Sn", "Sn", "Pt", "Pt", "Pt", "Pt", "Ga", "Ga", "Sb", "Sb", "Sb", "Sb", "Sb", "Sb", "Ga", "Ga", "Ga", "Ga", "Ga", "Ga", "Sb", "Sb", "Sb", "Sb", "Sb", "Sb", "Ga", "Ga", "Ga", "Ga", "Ga", "Ga", "Sb", "Sb", "Sb", "Sb", "Sb", "Sb", "Ga", "Ga", "Ga", "Ga", "Ga", "Ga", "Sb", "Sb", "Sb", "Sb", "Sb", "Sb", "Ga", "Ga", "Ga", "Ga", "Ga", "Ga", "Sb", "Sb", "Sb", "Sb", "Sb", "Sb", "Ga", "Ga", "Ga", "Ga", "Ga", "Ga", "Sb", "Sb", "Sb", "Sb", "Sb", "Sb", "Ga", "Ga", "Ga", "Ga", "Ga", "Ga", "Sb", "Sb", "Sb", "Sb", "Sb", "Sb", "Ga", "Ga", "Ga", "Ga", "Ga", "Ga", "Sb", "Sb", "Sb", "Sb", "Sb", "Sb", "Ga", "Ga", "Ga", "Ga", "Ga", "Ga", "Sb", "Sb", "Sb", "Sb", "Sb", "Sb", "Ga", "Ga", "Ga", "Ga", "Ga", "Ga", "Ga", "Pt", "Pt", "Pt", "Pt", "Sn", "Sn", "Pt", "Sn", "Pt", "Sn", "Sn", "Pt", "Pt", "Sn", "Sn", "Sn", "Pt", "Pt", "Pt", "Pt", "Sn", "Sn", "Sn", "Sn", "Pt", "Pt", "Pt", "Pt", "Sn", "Sn", "Sn", "Sn", "Pt", "Pt", "Pt", "Pt", "Sn", "Sn", "Sn", "Sn", "Pt", "Pt", "Pt", "Pt", "Sn", "Sn", "Sn", "Sn"], "cartesian_positions_angstrom": [[6.499, 2.307, -17.577], [2.163, 2.298, -17.574], [8.662, 8.848, -17.495], [4.339, 8.847, -17.499], [6.507, 4.777, -16.207], [2.169, 4.771, -16.202], [-0.006, 11.234, -16.108], [4.337, 11.234, -16.109], [6.5, 12.984, -16.136], [2.166, 12.986, -16.129], [-0.007, 1.747, -16.043], [4.334, 1.747, -16.044], [-0.003, 6.57, -15.893], [4.335, 6.569, -15.892], [2.166, 8.384, -15.852], [6.498, 8.393, -15.839], [8.67, 4.076, -14.66], [4.336, 4.076, -14.659], [6.506, 10.765, -14.305], [2.17, 10.746, -14.342], [2.154, 0.216, -13.693], [6.498, 0.229, -13.702], [8.676, 6.411, -13.223], [4.34, 6.409, -13.222], [4.328, 9.706, -13.048], [8.683, 9.709, -13.044], [8.672, 2.156, -12.875], [4.341, 2.154, -12.879], [2.167, 10.881, -11.693], [6.504, 10.888, -11.693], [2.17, 6.524, -11.657], [6.507, 6.524, -11.66], [6.504, 2.247, -11.265], [2.169, 2.244, -11.269], [2.172, 8.693, -10.076], [6.507, 8.695, -10.081], [6.506, 12.954, -9.965], [2.171, 12.95, -9.969], [2.172, 4.484, -9.921], [6.507, 4.487, -9.919], [4.339, 8.674, -8.518], [0.002, 8.674, -8.519], [0.003, 12.969, -8.42], [4.336, 12.969, -8.42], [0.003, 4.386, -8.394], [4.338, 4.386, -8.393], [4.336, 2.169, -6.918], [4.337, 6.552, -6.891], [4.337, 10.804, -6.905], [0.0, 2.168, -6.918], [0.0, 6.553, -6.892], [0.0, 10.804, -6.905], [6.504, 10.84, -5.366], [6.504, 2.168, -5.366], [6.504, 6.504, -5.366], [2.168, 10.84, -5.366], [2.168, 2.168, -5.366], [2.168, 6.504, -5.366], [6.504, 13.008, -3.833], [6.504, 4.336, -3.833], [6.504, 8.672, -3.833], [2.168, 13.008, -3.833], [2.168, 4.336, -3.833], [2.168, 8.672, -3.833], [0.0, 8.672, -2.3], [0.0, 0.0, -2.3], [0.0, 4.336, -2.3], [4.336, 8.672, -2.3], [4.336, 0.0, -2.3], [4.336, 4.336, -2.3], [0.0, 10.84, -0.766], [0.0, 2.168, -0.766], [0.0, 6.504, -0.766], [4.336, 10.84, -0.766], [4.336, 2.168, -0.766], [4.336, 6.504, -0.766], [2.168, 6.504, 0.766], [2.168, 10.84, 0.766], [2.168, 2.168, 0.766], [6.504, 6.504, 0.766], [6.504, 10.84, 0.766], [6.504, 2.168, 0.766], [2.168, 8.672, 2.3], [2.168, 13.008, 2.3], [2.168, 4.336, 2.3], [6.504, 8.672, 2.3], [6.504, 13.008, 2.3], [6.504, 4.336, 2.3], [4.336, 4.336, 3.833], [4.336, 8.672, 3.833], [4.336, 0.0, 3.833], [0.0, 4.336, 3.833], [0.0, 8.672, 3.833], [0.0, 0.0, 3.833], [4.336, 6.504, 5.366], [4.336, 10.84, 5.366], [4.336, 2.168, 5.366], [0.0, 6.504, 5.366], [0.0, 10.84, 5.366], [0.0, 2.168, 5.366], [6.504, 2.155, 6.872], [6.506, 6.468, 6.88], [6.504, 10.847, 6.887], [2.164, 2.102, 6.931], [2.168, 6.547, 6.945], [2.168, 10.863, 6.924], [6.504, 8.652, 8.361], [6.528, 0.013, 8.414], [6.5, 4.298, 8.406], [2.14, 4.308, 8.394], [2.159, 8.749, 8.52], [2.177, 12.965, 8.571], [4.313, 4.243, 9.895], [8.661, 4.26, 9.945], [4.411, 8.78, 9.98], [8.588, 8.784, 9.995], [4.432, 0.042, 10.051], [8.613, 12.999, 10.077], [4.241, 6.47, 11.328], [8.55, 6.498, 11.37], [5.073, 10.886, 11.584], [4.399, 2.21, 11.596], [0.043, 2.179, 11.602], [8.06, 10.865, 11.645], [2.086, 6.172, 12.832], [6.396, 6.193, 12.874], [2.236, 1.92, 13.149], [6.564, 2.41, 13.167], [2.336, 12.271, 13.391], [5.326, 8.497, 13.546], [1.367, 8.583, 13.542], [0.403, 10.778, 14.101], [4.282, 10.728, 14.112], [2.25, 4.302, 14.423], [6.574, 4.452, 14.6], [0.104, 0.1, 15.525], [4.477, 0.076, 15.532], [6.599, 1.866, 15.61], [2.343, 6.726, 15.661], [2.268, 1.85, 15.675], [6.666, 6.883, 15.704], [6.723, 10.32, 15.777], [0.131, 8.534, 15.839], [4.431, 8.551, 15.886], [0.122, 3.649, 15.928], [4.398, 3.637, 15.94], [2.329, 10.277, 16.009], [4.516, 6.149, 17.219], [0.178, 6.16, 17.218], [6.639, 12.64, 17.216], [2.305, 12.683, 17.313], [0.145, 8.583, 18.587], [4.484, 8.574, 18.614], [2.308, 2.14, 18.429], [6.644, 2.115, 18.398], [2.314, 10.335, 18.722], [6.66, 10.326, 18.649], [4.478, 3.843, 18.663], [0.154, 3.847, 18.656], [0.129, 12.072, 18.87], [4.495, 12.063, 18.874], [2.326, 5.616, 18.866], [6.662, 5.604, 18.868], [4.476, 1.526, 20.087], [0.135, 1.532, 20.09], [6.653, 8.053, 20.229], [2.304, 8.042, 20.234], [2.314, 10.503, 21.452], [6.654, 10.5, 21.425], [4.484, 3.997, 21.385], [0.146, 3.999, 21.383], [4.488, 12.252, 21.623], [0.138, 12.255, 21.62], [6.648, 5.742, 21.618], [2.313, 5.739, 21.632], [2.311, 0.968, 21.699], [6.645, 0.978, 21.698], [4.482, 7.468, 21.929], [0.142, 7.467, 21.93]]}}, {"contact_face": "(10-11)", "contact_strains_percent": [-1.2, -6.3], "area_angstrom2": 75.2, "formula": "Ga33Pt27Sb31Sn24", "electron_barrier_eV": 0.47, "hole_barrier_eV": 0.07, "interface_energy_J_per_m2": 0.59, "rough_electron_barriers_at_the_semiconductors_upper_and_lower_faces_from_the_field_in_its_middle_eV": [0.66, 0.28], "k_mesh": [4, 4, 1], "largest_force_eV_per_angstrom": 0.075, "relaxation_settled": true, "thickest_mixed_layer_angstrom": 0.3, "contact_atoms": 51, "contact_atoms_over_3.6_angstrom_from_the_semiconductors": 27, "structure_from_the_learned_potential": {"lattice_angstrom": [[8.672, 0.0, 0.0], [0.0, 8.672, 0.0], [1.142, 0.221, 37.464]], "species": ["Pt", "Pt", "Pt", "Sn", "Sn", "Sn", "Pt", "Pt", "Sn", "Sn", "Sn", "Pt", "Pt", "Pt", "Ga", "Pt", "Ga", "Sb", "Sb", "Sb", "Sb", "Ga", "Ga", "Ga", "Ga", "Sb", "Sb", "Sb", "Sb", "Ga", "Ga", "Ga", "Ga", "Sb", "Sb", "Sb", "Sb", "Ga", "Ga", "Ga", "Ga", "Sb", "Sb", "Sb", "Sb", "Ga", "Ga", "Ga", "Ga", "Sb", "Sb", "Sb", "Sb", "Ga", "Ga", "Ga", "Ga", "Sb", "Sb", "Sb", "Sb", "Ga", "Ga", "Ga", "Ga", "Sb", "Sb", "Sb", "Sb", "Ga", "Ga", "Ga", "Ga", "Sb", "Sb", "Sb", "Pt", "Ga", "Ga", "Ga", "Pt", "Pt", "Sn", "Pt", "Sn", "Sn", "Pt", "Pt", "Sn", "Sn", "Sn", "Pt", "Pt", "Pt", "Sn", "Sn", "Sn", "Pt", "Pt", "Pt", "Sn", "Sn", "Sn", "Pt", "Pt", "Pt", "Sn", "Sn", "Sn", "Pt", "Pt", "Pt", "Sn", "Sn", "Sn"], "cartesian_positions_angstrom": [[2.569, 8.14, -14.996], [5.355, 5.483, -14.905], [8.263, 2.343, -14.894], [7.12, 7.206, -13.937], [4.252, 1.135, -13.775], [1.38, 3.949, -13.639], [1.014, 6.59, -13.478], [4.032, 3.784, -13.321], [6.754, 3.778, -13.229], [0.851, 0.679, -13.149], [3.782, 6.61, -12.941], [6.822, 0.978, -12.858], [2.548, 2.169, -11.685], [7.73, 5.727, -11.7], [5.119, 2.459, -11.204], [4.61, 8.685, -11.131], [1.41, 6.414, -11.041], [7.068, 8.083, -10.649], [2.09, 0.138, -10.041], [2.158, 4.143, -9.93], [6.492, 4.333, -9.862], [4.401, 8.742, -8.606], [8.561, -0.019, -8.445], [0.011, 4.172, -8.383], [4.275, 4.501, -8.379], [4.338, 6.655, -6.908], [4.365, 2.214, -6.961], [0.001, 6.442, -6.941], [-0.023, 2.078, -6.843], [6.504, 2.168, -5.366], [6.504, 6.504, -5.366], [2.168, 2.168, -5.366], [2.168, 6.504, -5.366], [6.504, 4.336, -3.833], [6.504, 8.672, -3.833], [2.168, 4.336, -3.833], [2.168, 8.672, -3.833], [0.0, 0.0, -2.3], [0.0, 4.336, -2.3], [4.336, 0.0, -2.3], [4.336, 4.336, -2.3], [0.0, 2.168, -0.766], [0.0, 6.504, -0.766], [4.336, 2.168, -0.766], [4.336, 6.504, -0.766], [2.168, 6.504, 0.766], [2.168, 2.168, 0.766], [6.504, 6.504, 0.766], [6.504, 2.168, 0.766], [2.168, 8.672, 2.3], [2.168, 4.336, 2.3], [6.504, 8.672, 2.3], [6.504, 4.336, 2.3], [4.336, 4.336, 3.833], [4.336, 0.0, 3.833], [0.0, 4.336, 3.833], [0.0, 0.0, 3.833], [4.336, 6.504, 5.366], [4.336, 2.168, 5.366], [0.0, 6.504, 5.366], [0.0, 2.168, 5.366], [6.519, 2.162, 6.871], [6.478, 6.529, 6.948], [2.158, 2.135, 6.878], [2.189, 6.533, 6.95], [2.283, 4.276, 8.412], [6.522, 4.286, 8.43], [6.346, 0.07, 8.485], [2.196, 0.058, 8.512], [4.406, 3.396, 9.83], [8.576, 0.144, 9.878], [0.084, 4.225, 9.881], [4.259, 0.839, 10.181], [0.143, 6.525, 11.2], [5.187, 6.838, 11.265], [8.62, 2.148, 11.676], [3.658, 4.654, 11.86], [2.745, 2.344, 12.033], [6.072, 3.834, 12.122], [2.513, 6.885, 12.26], [3.959, 0.226, 12.677], [7.061, 6.033, 13.035], [5.633, 1.733, 14.216], [8.37, 1.657, 14.312], [2.798, 4.648, 14.389], [8.635, 7.65, 14.436], [5.505, 4.476, 14.611], [2.646, 7.43, 14.723], [5.265, 7.161, 14.804], [2.3, 1.358, 14.832], [8.143, 4.218, 14.899], [6.852, 0.155, 16.124], [3.974, 2.934, 16.154], [1.114, 5.81, 16.18], [8.475, 1.706, 17.47], [2.727, 7.447, 17.519], [5.58, 4.592, 17.451], [2.45, 1.431, 17.736], [5.37, 7.241, 17.748], [8.223, 4.339, 17.764], [2.195, 4.052, 18.049], [5.095, 1.215, 18.007], [8.011, 7.002, 17.931], [6.665, 2.873, 19.32], [0.969, 8.563, 19.292], [3.827, 5.67, 19.331], [2.544, 1.486, 20.682], [5.425, 7.334, 20.594], [8.3, 4.424, 20.71], [5.197, 1.306, 20.905], [8.052, 7.072, 20.806], [2.285, 4.118, 20.931], [4.96, 3.969, 21.234], [7.869, 1.09, 21.016], [2.045, 6.78, 21.136]]}, "structure_relaxed_in_r2scan": {"lattice_angstrom": [[8.672, 0.0, 0.0], [0.0, 8.672, 0.0], [1.147, 0.226, 37.478]], "species": ["Pt", "Pt", "Pt", "Sn", "Sn", "Sn", "Pt", "Pt", "Sn", "Sn", "Sn", "Pt", "Pt", "Pt", "Ga", "Pt", "Ga", "Sb", "Sb", "Sb", "Sb", "Ga", "Ga", "Ga", "Ga", "Sb", "Sb", "Sb", "Sb", "Ga", "Ga", "Ga", "Ga", "Sb", "Sb", "Sb", "Sb", "Ga", "Ga", "Ga", "Ga", "Sb", "Sb", "Sb", "Sb", "Ga", "Ga", "Ga", "Ga", "Sb", "Sb", "Sb", "Sb", "Ga", "Ga", "Ga", "Ga", "Sb", "Sb", "Sb", "Sb", "Ga", "Ga", "Ga", "Ga", "Sb", "Sb", "Sb", "Sb", "Ga", "Ga", "Ga", "Ga", "Sb", "Sb", "Sb", "Pt", "Ga", "Ga", "Ga", "Pt", "Pt", "Sn", "Pt", "Sn", "Sn", "Pt", "Pt", "Sn", "Sn", "Sn", "Pt", "Pt", "Pt", "Sn", "Sn", "Sn", "Pt", "Pt", "Pt", "Sn", "Sn", "Sn", "Pt", "Pt", "Pt", "Sn", "Sn", "Sn", "Pt", "Pt", "Pt", "Sn", "Sn", "Sn"], "cartesian_positions_angstrom": [[2.573, 8.132, -14.988], [5.366, 5.472, -14.917], [8.269, 2.347, -14.912], [7.104, 7.214, -13.976], [4.236, 1.118, -13.779], [1.415, 3.951, -13.683], [1.0, 6.569, -13.509], [4.059, 3.757, -13.348], [6.775, 3.773, -13.231], [0.823, 0.666, -13.144], [3.78, 6.59, -12.962], [6.795, 0.979, -12.872], [2.53, 2.177, -11.713], [7.671, 5.774, -11.705], [5.126, 2.454, -11.236], [4.616, 8.681, -11.117], [1.408, 6.396, -11.087], [7.099, 8.134, -10.632], [2.072, 0.131, -10.095], [2.155, 4.135, -9.933], [6.471, 4.334, -9.867], [4.461, 8.736, -8.616], [8.585, -0.009, -8.414], [0.004, 4.176, -8.394], [4.271, 4.499, -8.37], [4.333, 6.656, -6.906], [4.363, 2.209, -6.969], [0.002, 6.435, -6.943], [-0.02, 2.094, -6.834], [6.504, 2.168, -5.366], [6.504, 6.504, -5.366], [2.168, 2.168, -5.366], [2.168, 6.504, -5.366], [6.504, 4.336, -3.833], [6.504, 8.672, -3.833], [2.168, 4.336, -3.833], [2.168, 8.672, -3.833], [0.0, 0.0, -2.3], [0.0, 4.336, -2.3], [4.336, 0.0, -2.3], [4.336, 4.336, -2.3], [0.0, 2.168, -0.766], [0.0, 6.504, -0.766], [4.336, 2.168, -0.766], [4.336, 6.504, -0.766], [2.168, 6.504, 0.766], [2.168, 2.168, 0.766], [6.504, 6.504, 0.766], [6.504, 2.168, 0.766], [2.168, 8.672, 2.3], [2.168, 4.336, 2.3], [6.504, 8.672, 2.3], [6.504, 4.336, 2.3], [4.336, 4.336, 3.833], [4.336, 0.0, 3.833], [0.0, 4.336, 3.833], [0.0, 0.0, 3.833], [4.336, 6.504, 5.366], [4.336, 2.168, 5.366], [0.0, 6.504, 5.366], [0.0, 2.168, 5.366], [6.514, 2.162, 6.874], [6.479, 6.528, 6.948], [2.155, 2.103, 6.855], [2.18, 6.54, 6.937], [2.24, 4.261, 8.346], [6.493, 4.291, 8.439], [6.345, 0.069, 8.499], [2.199, 0.044, 8.506], [4.319, 3.498, 9.847], [8.584, 0.137, 9.882], [0.079, 4.227, 9.878], [4.249, 0.898, 10.155], [0.169, 6.526, 11.223], [5.229, 6.857, 11.31], [8.67, 2.147, 11.666], [3.771, 4.647, 12.006], [2.797, 2.367, 12.078], [6.158, 3.811, 12.16], [2.557, 6.83, 12.261], [3.968, 0.213, 12.639], [7.103, 6.018, 13.085], [5.635, 1.734, 14.181], [8.371, 1.656, 14.299], [2.814, 4.658, 14.467], [8.634, 7.665, 14.475], [5.524, 4.478, 14.64], [2.651, 7.46, 14.726], [5.265, 7.145, 14.833], [2.283, 1.376, 14.862], [8.143, 4.18, 14.973], [6.818, 0.188, 16.132], [3.986, 2.924, 16.173], [1.137, 5.817, 16.192], [8.47, 1.694, 17.489], [2.74, 7.451, 17.532], [5.587, 4.596, 17.45], [2.444, 1.421, 17.738], [5.388, 7.249, 17.791], [8.226, 4.34, 17.771], [2.193, 4.04, 18.072], [5.084, 1.218, 18.05], [8.024, 7.016, 17.934], [6.68, 2.867, 19.334], [0.988, 8.562, 19.326], [3.832, 5.663, 19.332], [2.558, 1.486, 20.699], [5.421, 7.337, 20.614], [8.312, 4.444, 20.697], [5.209, 1.319, 20.927], [8.046, 7.082, 20.79], [2.293, 4.115, 20.941], [4.965, 3.969, 21.253], [7.876, 1.092, 21.038], [2.049, 6.779, 21.147]]}}], "notes_on_the_results": {"notes": ["at hole barriers under −0.07 eV the Fermi level is inside r²SCAN's own valence band, whose holes may hold the barrier up", "the search could add or remove atoms at the chemical potentials given, as if from a reservoir, and the interface energy includes what that gained; had the two crystals been their only source, with pure elements left over, the same cells would give 0.84 J/m², or less if those elements reacted in turn", "the calculated gap is 0.2 to 0.4 eV narrower than the measured one"]}, "run_times": ["structure search with the learned potential PET-MAD, 2 runs (115 to 179 atoms): 374 to 932 s each on 16 vCPUs (AMD EPYC, Intel Xeon).", "r²SCAN relaxation in our DFT code (179 atoms): 246 s on 60 vCPUs (Intel Xeon).", "r²SCAN single point in our DFT code (179 atoms): 354 s on 60 vCPUs (AMD EPYC).", "r²SCAN relaxation in our DFT code (115 atoms): 163 s on 16 vCPUs (AMD EPYC).", "r²SCAN single point in our DFT code (115 atoms): 266 s on 16 vCPUs (Intel Xeon)."]}